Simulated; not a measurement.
{"formula": "Ca2Ga2SiO6(OH)2", "space_group": "I-42m", "property": "electronic permittivity and Born charges", "method": {"name": "HSE06 perturbation theory, with the ions held, on the structure from r²SCAN", "program": "dft", "known_error": "In our tests of HSE06 on 19 crystals without moments, the electronic permittivity was typically 2% from the measured one, and at worst 35% too low, but no tested crystal was molecular or hydrogen-bonded."}, "notes": ["The indices and the reflectance, at normal incidence, hold well below the gap and above the vibrations, and the polarisability is by Clausius and Mossotti's relation. A single permittivity is a mean over directions, and the single index and the reflectance follow from the mean electronic permittivity. The principal indices are listed lowest first, and the birefringence is their spread.", "Tensors have x along a and y in the plane of a and b, and a Born tensor is that of the atom at its site's listed position, with a row for each direction of the field. An element's sites are numbered in the structure's order.", "The structure's stability wasn't tested in HSE06.", "The remaining notes are on the crystal's structure and ground state.", "The gap in r²SCAN is typically 20 to 30% too narrow, by our tests."], "values": {"electronic_permittivity": 2.77, "refractive_index": 1.66, "principal_refractive_indices": [1.663, 1.664, 1.664], "birefringence": 0.001, "reflectance_below_the_gap": 0.062, "electronic_polarisability_Å3_per_formula_unit": 15.7, "electronic_permittivity_tensor": [[2.77, 0, 0], [0, 2.77, 0], [0, 0, 2.77]], "born_charges_e": [{"site": "Ca", "mean": 2.35, "tensor": [[2.34, 0.05, -0.1], [0.05, 2.34, -0.1], [-0.12, -0.12, 2.37]]}, {"site": "Ga", "mean": 2.77, "tensor": [[2.86, 0, 0], [0, 2.72, 0.27], [0, -0.1, 2.72]]}, {"site": "H", "mean": 0.41, "tensor": [[0.43, 0.04, -0.06], [0.04, 0.43, -0.06], [-0.08, -0.08, 0.37]]}, {"site": "Si", "mean": 3.17, "tensor": [[3.08, -0.36, 0], [0.36, 3.08, 0], [0, 0, 3.34]]}, {"site": "O1", "mean": -1.52, "tensor": [[-1.53, 0.04, 0.08], [0.04, -1.53, 0.08], [0.1, 0.1, -1.5]]}, {"site": "O2", "mean": -1.86, "tensor": [[-1.93, 0.5, -0.1], [0.5, -1.93, -0.1], [-0.04, -0.04, -1.74]]}, {"site": "O3", "mean": -1.86, "tensor": [[-1.7, 0.06, -0.05], [0.19, -1.94, 0.67], [-0.08, 0.67, -1.94]]}]}, "structure": {"cell": {"a": 8.935, "c": 8.91}, "sites": [["Ca", "8i", 0.1399, 0.1399, 0.3576], ["Ga", "8f", 0.2559, 0, 0], ["H", "8i", 0.1845, 0.1845, 0.6591], ["Si", "4d", 0, 0.5, 0.25], ["O", "8i", 0.1145, 0.1145, 0.6172], ["O", "8i", 0.1497, 0.1497, 0.0896], ["O", "16j", 0.0867, 0.3763, 0.8536]], "relaxed_in": "r²SCAN", "starting_structure": "a calculated one from the Materials Project"}, "ground_state": {"method": "r²SCAN", "program": "dft", "energy_above_hull_meV_per_atom": 0, "magnetic_order": "none"}, "notes_on_the_results": {"notes": ["The remaining notes are on the crystal's structure and ground state.", "The crystal's relaxation began in space group I-4 with 30 atoms in the primitive cell, and ended within 0.03 Å of the higher symmetry of space group I-42m."]}, "run_times": {"this_property": ["HSE06 single point (30 atoms, 2×2×2 k-mesh): 16 s on 16 vCPUs (AMD EPYC).", "HSE06 DFPT permittivity and Born charges with their ground state (30 atoms, 2×2×2 k-mesh, further k-points of its own for the field's response): 64 s on 16 vCPUs (AMD EPYC).", "Together these used 21 vCPU-minutes."]}}